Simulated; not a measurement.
{"formula": "CaAcSnN3", "space_group": "Pmmn", "property": "effective masses", "method": {"name": "r²SCAN without spin–orbit coupling or phonons, as the bare bands' conductivity masses, averaged over each edge's carriers at 300 K", "program": "The DFT code and BoltzTraP2 26.3.1", "known_error": "In our tests against HSE06 with spin–orbit coupling, r²SCAN's mean masses were 8% off for the electrons of 12 semiconductors and 13% off for the holes of nine, which were mostly too light."}, "notes": ["A carrier's mass is the harmonic mean over directions.", "The distance to the next band is the least at one k-point, among the states within 0.1 eV of the edge."], "values": {"electron_mass_mₑ": 0.26, "electron_masses_by_direction_mₑ": {"along a": 0.16, "along b": 0.26, "along c": 0.7}, "electron_density_of_states_mass_mₑ": 0.28, "effective_density_of_conduction_states_at_300_K_per_cm3": 3.7e+18, "conduction_bottom_at": "Γ", "distance_to_the_next_conduction_band_eV": 0.6, "hole_mass_mₑ": 0.69, "hole_masses_by_direction_mₑ": {"along b": 0.26, "along a": 2.2, "along c": 19}, "hole_density_of_states_mass_mₑ": 1.7, "effective_density_of_valence_states_at_300_K_per_cm3": 5.4e+19, "valence_top_at": "Γ", "distance_to_the_next_valence_band_eV": 0.04}, "structure": {"origin_choice": 2, "cell": {"a": 3.532, "b": 6.181, "c": 9.127}, "sites": [["Ca", "2a", 0.25, 0.25, 0.0347], ["Ac", "2b", 0.25, 0.75, 0.3117], ["Sn", "2b", 0.25, 0.75, 0.6822], ["N", "2a", 0.25, 0.25, 0.451], ["N", "4e", 0.25, 0.0033, 0.8281]], "relaxed_in": "r²SCAN", "starting_structure": "a calculated one from the Alexandria database"}, "ground_state": {"method": "r²SCAN", "program": "dft", "energy_above_hull_meV_per_atom": 20, "magnetic_order": "none"}, "notes_on_the_results": {"notes": ["The remaining notes are on the crystal's structure and ground state.", "The crystal's relaxation began in space group P2_1/m with 12 atoms in the primitive cell, and ended within 0.03 Å of the higher symmetry of space group Pmmn.", "At its size, the gap in r²SCAN is typically 20 to 40% too narrow, by our tests, and can be under half the real one."]}, "run_times": {"this_property": ["r²SCAN single point with band energies, 5 runs (12 atoms, 120 k-points): from 10 s (bands at 80 k-points) to 32 s (bands at 320 k-points) on 16 vCPUs (Intel Xeon), summing to 1.9 min.", "r²SCAN single point with band energies (12 atoms, 120 k-points, bands at 47 k-points): 21 s on 4 vCPUs (Intel Xeon).", "BoltzTraP2, band interpolation and Boltzmann transport (12 atoms, 4 bands, 561 irreducible k-points): 28 s on 4 vCPUs (AMD EPYC).", "Together these used 33 vCPU-minutes."]}}